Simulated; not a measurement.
{"formula": "Sr2PtGa3", "space_group": "P6_3/mmc", "property": "electric field gradients and quadrupole couplings", "method": {"name": "r²SCAN", "program": "dft", "known_error": "These runs use's own PAW data, which differ from the ground state's."}, "notes": ["The gradients are for atoms at rest. Vzz is the tensor's principal value of largest size. A coupling is the size of eQVzz/h, for the isotope's tabulated quadrupole moment Q (Stone, IAEA, INDC(NDS)-0833, 2021).", "Spin–orbit coupling is left out, which can move the gradients at and beside Pt. In our tests it moved some heavy elements' by next to nothing, and Bi's in Bi₂Se₃ by over half.", "We haven't compared a gradient at Pt with measurement, so the known error doesn't cover it."], "caution": "Some of these results are doubtful; see the notes after them.", "values": {"sites": {"Sr": {"Vzz_1e21_V_per_m2": 3.73, "asymmetry": 0.0, "isotope": "87Sr", "quadrupole_coupling_size_MHz": 27.5, "highest_NQR_line_MHz": 4.59}, "Pt": {"Vzz_1e21_V_per_m2": -4.0, "asymmetry": 0.0, "Vzz_axis": "along c"}, "Ga": {"Vzz_1e21_V_per_m2": -6.37, "asymmetry": 0.07, "isotope": "69Ga", "quadrupole_coupling_size_MHz": 26.4, "highest_NQR_line_MHz": 13.2}}}, "structure": {"cell": {"a": 5.833, "c": 8.771}, "sites": [["Sr", "4f", "1/3", "2/3", 0.0506], ["Pt", "2a", 0, 0, 0], ["Ga", "6h", 0.8436, 0.6872, 0.25]], "relaxed_in": "r²SCAN", "starting_structure": "a calculated one from the Alexandria database"}, "ground_state": {"method": "r²SCAN", "program": "dft", "energy_above_hull_meV_per_atom": 84, "magnetic_order": "none"}, "notes_on_the_results": {"notes": ["At Pt, a coarser mesh of k-points changes the gradient by 6%.", "By Löwdin's projections in the DFT code, Pt's d orbitals hold 8.93 electrons, and dxy + dx²−y² − (dxz + dyz)/2 − dz² is +0.14, with z along the axis of Vzz. These counts move charge from anions to cations, so they compare only between sites with like neighbours, and to about 0.03 electron. A positive imbalance makes Vzz more positive, but uneven p orbitals, which aren't counted, often outweigh it.", "The gradient at Pt is what is left of large parts that cancel.", "At Sr and Ga, a coarser mesh of k-points may change the gradient by up to a quarter, or by 0.04 × 10²¹ V/m² where it is small.", "The remaining notes are on the crystal's structure and ground state.", "Another structure of this formula, one from Alexandria in space group Pmm2, lies 43 meV per atom below the crystal."]}, "run_times": {"this_property": ["r²SCAN single point with electric field gradients (12 atoms, 968 k-points): 55 s on 4 vCPUs (Intel Xeon).", "r²SCAN single point with electric field gradients on a coarser k-mesh as a check (12 atoms, 486 k-points): 32 s on 4 vCPUs (Intel Xeon).", "r²SCAN single point (12 atoms, 486 k-points): 58 s on 4 vCPUs (Intel Xeon).", "Together these used 9.7 vCPU-minutes."]}}